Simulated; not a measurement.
{"formula": "Ca2CeWO6", "space_group": "R-3", "property": "effective masses", "method": {"name": "r²SCAN+U without spin–orbit coupling or phonons, as the bare bands' conductivity masses, averaged over each edge's carriers at 300 K", "program": "The DFT code and BoltzTraP2 26.3.1"}, "notes": ["A carrier's mass is the harmonic mean over directions.", "The distance to the next band is the least at one k-point, among the states within 0.1 eV of the edge.", "A density-of-states mass is that of one band with both spins which would hold as many carriers.", "Spin–orbit coupling on its heavy atoms can change the masses markedly.", "The moments are held in their order, which a real crystal may have lost at 300 K. Another order, even of nearly the same energy, can halve or double a heavy mass.", "Values are capped at 50 mₑ. A heavier mass is only rough, and the interpolation's noise can make it far too light.", "These masses can depend strongly on the U, and with the same U two codes differed by a quarter in one of our tests. Real carriers in such a crystal may hop as small polarons, which are left out.", "Coordinates of k are in the reciprocal axes of the conventional cell.", "The remaining notes are on the crystal's structure and ground state.", "The gap in r²SCAN+U may be too narrow, but a U on Mo or W can also open a gap in a crystal that is really a metal.", "The magnetic orders were compared without spin–orbit coupling, which is strong on W, and can change which is lowest.", "r²SCAN+U can choose the wrong magnetic order, or give one to a crystal that really has none."], "caution": "Some of these results are doubtful; see the notes after them.", "structure": {"cell": {"a": 5.919, "c": 13.873}, "sites": [["Ca", "6c", 0, 0, 0.2779], ["Ce", "3a", 0, 0, 0], ["W", "3b", 0, 0, 0.5], ["O", "18f", 0.0461, 0.4079, 0.249]], "relaxed_in": "r²SCAN+U (U = 1 eV on Ce and 3 eV on W)", "starting_structure": "a calculated one from the Alexandria database"}, "values": {"electron_mass_mₑ": 2.2, "electron_masses_by_direction_mₑ": {"in the ab plane": 2.7, "along c": 1.6}, "electron_density_of_states_mass_mₑ": 2.2, "effective_density_of_conduction_states_at_300_K_per_cm3": 8e+19, "conduction_bottom_at": "Γ", "distance_to_the_next_conduction_band_of_its_spin_eV": 0.0, "distance_to_the_conduction_bottom_of_the_other_spin_eV": 0.4, "hole_mass_mₑ": "over 50", "hole_masses_by_direction_mₑ": {"in the ab plane": "over 50", "along c": "over 50"}, "hole_density_of_states_mass_mₑ": 27, "effective_density_of_valence_states_at_300_K_per_cm3": 3.5e+21, "valence_top_at": "zone-boundary point k = (0, 0, 1.5)", "distance_to_the_next_valence_band_of_its_spin_eV": 0.56, "distance_to_the_valence_top_of_the_other_spin_eV": "over 3"}, "ground_state": {"method": "r²SCAN+U", "program": "dft", "energy_above_hull_meV_per_atom": 124, "magnetic_order": "ferromagnetic"}, "notes_on_the_results": {"notes": ["Two bands of one spin meet at the conduction bottom, to within 5 meV.", "Holes, whose edge lies at the zone-boundary point k = (0, 0, 1.5): 920 mₑ in the ab plane and 440 along c, with a harmonic mean of 670. Their density-of-states mass, that of one band with both spins which would hold as many carriers as all their valleys do, is 26.9 mₑ. At the edge's own wavevector, the next band of its spin lies 0.66 eV lower. Among the states within 0.1 eV of the edge, that vertical distance falls to about 0.56 eV. The other spin's edge lies about 3.13 eV lower.", "HSE06 puts the valence top near k = (0.25, 0.5, 0.5), so the holes' masses may differ from these.", "The conduction band may be cerium's 4f, which r²SCAN misplaces.", "The remaining notes are on the crystal's structure and ground state.", "One compound that might be among its lowest competing phases, Ce₁₆O₂₇ (from the Materials Project, space group P1, with 86 atoms in its primitive cell), went uncalculated, so the energy above the hull may be too low.", "The lowest calculated mixture of competing phases rests on the fitted energy of W, with which that metal's compounds are usually off by 0.1 eV for each of its atoms, and seldom by over 0.3. Alloys and other metal-rich compounds of W are left out in r²SCAN+U, and one of them might lower the mixture."], "on_the_method": {"known_error": "We have no test on magnets or on bands as narrow as its holes', whose masses depend strongly on the functional and the U, and whose real carriers often hop as small polarons."}}, "run_times": {"this_property": ["r²SCAN+U single point with band energies, 5 runs (10 atoms, 8×8×8 k-mesh, spin-polarised): from 14 s (bands at 178 k-points) to 42 s (bands at 320 k-points) on 16 vCPUs, summing to 2.5 min.", "BoltzTraP2, band interpolation and Boltzmann transport (10 atoms, 6 bands, 319 irreducible k-points): 8 s on 4 vCPUs (AMD EPYC).", "Together these used 40 vCPU-minutes."]}}